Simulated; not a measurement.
{"material": "amorphous B₄₉Si₄₀P₁₁ oxide", "family": "silicate glasses and oxynitrides", "design": {"base": "B", "second": "P", "second_percent": 11, "third": "Si", "third_percent": 40, "fourth": null, "fourth_percent": 0, "nitrogen": 0}, "nominal_atomic_percent": {"B": 17.44, "O": 64.41, "P": 3.91, "Si": 14.23}, "method": "One cell of this glass, which learned potentials quenched from the melt and DFT then relaxed. One cell's values scatter about the glass's. Springs kept the hot anions from pairing. So fast a quench leaves more disorder than a real glass has, and the composition may really crystallise or unmix. VASP then calculated the cells in r²SCAN+rVV10 at one k-point, without spin. A learned potential proposes how the ions follow a strain or a field, and directions in which it slides are pinned. That can leave one cell's modulus a fifth too high. The moduli are Voigt's averages, an upper bound. Neighbours are counted within 1.32 times the cation's usual distance to its three nearest anions, and their means are over the cations. The mean bond length averages each kind of bond's median. The formation energy is from the elements' crystals and molecules, with no correction. The electrons' responses are plain r²SCAN's. The spectrum is of independent electrons on a finer mesh, with the empty bands raised by HSE06's shift. Tauc's line is fitted where α is 30,000 to 200,000 per cm, and no gap is given where it ends well below the cells' lowest transitions. The index is at 633 nm, from ε∞ in a finite field, with that spectrum's dispersion.", "check_against_measurements": {"summary": "Against measurements on dense films and bulk glasses of oxides and oxynitrides, this method's mean error, and its root-mean-square error in a change, were: density 1% low and 5% (45 cases); Young's modulus 18% low and 21% (29 cases); index 1% high and 3% (34 cases); dielectric constant κ 3% low and 37% (76 cases); Tauc gap 13% low and 23% (31 cases, and 1 with no value). Over amorphous materials of all sorts, they were 1% high and 2% for 50 bond lengths, and 1% high and 13% for 53 coordination numbers. No formation energy or thermal conductivity was compared.", "properties": {"density": {"bar": "met", "least_change_taken_as_resolved": "12%"}, "Young's modulus": {"bar": "missed, with an error in a change of 21% (23% among films), against a bar of 11% and 64% for predicting no change", "least_change_taken_as_resolved": "26%"}, "refractive index": {"bar": "missed, with an error in a change of 4.1% among films, against a bar of 3.5% and 19% for predicting no change", "least_change_taken_as_resolved": "7%"}, "dielectric constant κ": {"bar": "missed, with an error in a change of 37% (45% among films), against a bar of 15% and 90% for predicting no change", "least_change_taken_as_resolved": "57%"}, "Tauc gap": {"bar": "missed, with an error in a change of 23%, against a bar of 9% and 39% for predicting no change", "least_change_taken_as_resolved": "26%"}, "mean bond length": {"bar": "missed, with an error in a change of 2.7% among films, against a bar of 2% and 22% for predicting no change", "least_change_taken_as_resolved": "4%"}, "mean coordination number": {"bar": "missed, with an error in a change of 13% (15% among films), against a bar of 10% and 69% for predicting no change", "least_change_taken_as_resolved": "17%"}}}, "atoms_in_the_cell": {"B": 18, "O": 67, "P": 4, "Si": 15}, "density_g_per_cm3": 2.183, "youngs_modulus_gpa": 55.332, "mean_coordination": 3.622, "mean_bond_length_angstrom": 1.504, "formation_energy_ev_per_atom": -2.685, "static_dielectric_constant": 4.066, "refractive_index": 1.488, "tauc_gap_ev": 7.997, "bulk_modulus_gpa": 31.832, "shear_modulus_gpa": 22.859, "electronic_dielectric_constant": 2.19, "hse06_gap_between_levels_at_gamma_ev": 6.682, "failures": [], "structure_from_the_learned_potential": {"cubic_cell_side_angstrom": 11.102, "positions_angstrom": {"B": [[9.089, 8.721, 7.823], [10.109, 9.43, 1.313], [5.341, 3.065, 6.068], [10.487, 5.001, 1.718], [0.053, 8.229, 6.42], [8.426, 6.218, 0.841], [4.915, 7.526, 10.785], [0.419, 10.47, 2.933], [5.563, 10.91, 9.597], [1.152, 10.35, 5.287], [7.239, 10.434, 7.819], [10.534, 1.101, 4.307], [8.17, 0.928, 3.947], [1.468, 6.989, 9.509], [5.748, 9.649, 0.61], [0.978, 1.978, 5.38], [10.757, 4.006, 4.018], [7.686, 1.597, 1.542]], "O": [[6.822, 9.824, 1.403], [11.01, 4.142, 2.629], [7.288, 5.504, 3.822], [4.992, 6.385, 2.666], [8.343, 5.394, 6.108], [2.564, 10.682, 5.798], [9.301, 1.114, 9.343], [2.245, 7.915, 8.885], [3.9, 9.391, 7.517], [2.804, 5.305, 1.409], [6.654, 3.385, 6.222], [6.866, 0.38, 7.022], [5.462, 6.685, 5.154], [9.469, 6.74, 4.281], [4.428, 2.47, 10.734], [9.172, 5.399, 1.653], [4.786, 6.216, 0.003], [0.486, 9.477, 6.156], [6.668, 10.304, 9.054], [9.051, 3.012, 7.319], [7.705, 7.261, 1.312], [0.836, 7.107, 6.251], [2.059, 2.439, 5.995], [0.215, 5.503, 0.754], [9.312, 4.13, 4.274], [5.261, 10.637, 10.893], [3.316, 2.848, 8.329], [10.867, 0.564, 3.086], [2.045, 5.893, 10.063], [9.415, 10.615, 0.314], [8.345, 1.281, 2.649], [4.306, 3.933, 6.253], [9.142, 9.241, 2.344], [1.203, 9.977, 3.934], [0.487, 0.666, 5.407], [4.849, 7.938, 9.477], [3.99, 6.803, 7.236], [7.374, 4.77, 8.381], [2.275, 1.175, 9.947], [0.443, 4.841, 4.846], [1.902, 4.795, 7.046], [3.508, 8.437, 5.233], [6.924, 0.531, 4.343], [9.943, 8.05, 7.029], [0.118, 7.2, 9.581], [0.267, 9.803, 1.76], [10.982, 1.489, 0.05], [5.031, 1.783, 5.711], [0.239, 9.771, 9.622], [0.044, 2.55, 4.508], [9.224, 0.98, 4.784], [6.743, 3.663, 10.617], [8.163, 5.909, 10.634], [5.035, 10.326, 5.523], [0.269, 2.542, 8.778], [4.758, 0.672, 8.892], [8.481, 1.787, 0.408], [8.122, 9.537, 7.311], [2.813, 5.987, 4.959], [1.609, 3.464, 10.949], [6.836, 8.179, 3.491], [9.154, 8.548, 9.195], [6.366, 1.873, 1.424], [5.104, 8.437, 0.669], [9.287, 3.715, 9.806], [5.119, 4.095, 1.542], [10.15, 8.344, 0.34]], "P": [[9.575, 0.88, 10.889], [8.7, 5.533, 4.56], [3.708, 9.737, 6.014], [10.544, 8.591, 9.96]], "Si": [[7.679, 8.633, 2.167], [6.184, 6.712, 3.711], [1.666, 5.021, 0.285], [1.396, 5.695, 5.749], [7.883, 4.529, 9.897], [3.739, 7.947, 8.331], [3.711, 1.772, 9.476], [4.408, 5.529, 1.436], [1.033, 2.172, 10.191], [3.958, 6.879, 5.622], [6.038, 0.52, 5.664], [2.87, 3.509, 6.928], [5.663, 3.008, 0.501], [7.863, 4.126, 6.989], [9.75, 2.615, 8.722]]}}, "structure_relaxed_by_dft": {"cubic_cell_side_angstrom": 11.129, "positions_angstrom": {"B": [[9.104, 8.739, 7.836], [10.141, 9.436, 1.32], [5.352, 3.075, 6.085], [10.518, 5.033, 1.74], [0.054, 8.246, 6.433], [8.452, 6.245, 0.849], [4.926, 7.544, 10.807], [0.418, 10.491, 2.941], [5.563, 10.929, 9.624], [1.157, 10.369, 5.304], [7.235, 10.438, 7.837], [10.56, 1.105, 4.318], [8.185, 0.936, 3.967], [1.461, 6.999, 9.521], [5.764, 9.678, 0.621], [0.986, 1.987, 5.388], [10.786, 4.012, 4.035], [7.71, 1.615, 1.548]], "O": [[6.83, 9.85, 1.437], [11.038, 4.162, 2.645], [7.316, 5.521, 3.838], [5.021, 6.386, 2.668], [8.363, 5.398, 6.116], [2.578, 10.691, 5.805], [9.32, 1.128, 9.372], [2.232, 7.905, 8.861], [3.905, 9.395, 7.521], [2.824, 5.317, 1.403], [6.664, 3.408, 6.248], [6.873, 0.372, 7.048], [5.469, 6.692, 5.16], [9.495, 6.746, 4.303], [4.452, 2.495, 10.73], [9.205, 5.44, 1.669], [4.809, 6.231, 0.004], [0.491, 9.497, 6.172], [6.656, 10.305, 9.068], [9.067, 3.024, 7.34], [7.726, 7.291, 1.313], [0.836, 7.123, 6.255], [2.061, 2.46, 6.002], [0.229, 5.535, 0.78], [9.33, 4.144, 4.282], [5.291, 10.675, 10.931], [3.316, 2.852, 8.339], [10.89, 0.56, 3.094], [2.041, 5.913, 10.093], [9.436, 10.648, 0.298], [8.352, 1.317, 2.674], [4.311, 3.942, 6.261], [9.168, 9.26, 2.345], [1.194, 9.99, 3.948], [0.502, 0.671, 5.415], [4.834, 7.951, 9.497], [3.999, 6.813, 7.242], [7.399, 4.788, 8.402], [2.281, 1.191, 9.982], [0.43, 4.847, 4.879], [1.91, 4.816, 7.063], [3.528, 8.45, 5.244], [6.945, 0.523, 4.369], [9.97, 8.075, 7.046], [0.107, 7.216, 9.608], [0.269, 9.821, 1.762], [11.005, 1.495, 0.038], [5.054, 1.786, 5.741], [0.248, 9.776, 9.645], [0.042, 2.558, 4.517], [9.25, 0.975, 4.802], [6.774, 3.68, 10.644], [8.19, 5.922, 10.67], [5.042, 10.35, 5.545], [0.269, 2.555, 8.8], [4.748, 0.661, 8.919], [8.523, 1.795, 0.421], [8.119, 9.536, 7.326], [2.813, 5.997, 4.963], [1.595, 3.486, 10.974], [6.865, 8.185, 3.508], [9.184, 8.581, 9.215], [6.389, 1.876, 1.399], [5.138, 8.456, 0.658], [9.311, 3.729, 9.824], [5.143, 4.102, 1.536], [10.172, 8.367, 0.332]], "P": [[9.599, 0.888, 10.914], [8.722, 5.542, 4.577], [3.721, 9.751, 6.024], [10.566, 8.606, 9.98]], "Si": [[7.697, 8.657, 2.18], [6.202, 6.721, 3.723], [1.671, 5.041, 0.29], [1.396, 5.709, 5.762], [7.907, 4.547, 9.92], [3.739, 7.954, 8.34], [3.715, 1.781, 9.491], [4.429, 5.536, 1.433], [1.034, 2.187, 10.217], [3.963, 6.885, 5.628], [6.05, 0.515, 5.685], [2.874, 3.522, 6.939], [5.683, 3.017, 0.488], [7.877, 4.136, 7.009], [9.775, 2.624, 8.741]]}}, "run_times": ["melt and quench on the learned potential PET-MAD-S 1.6 (with VASP's single points, to correct its pressure), 6 runs (101 to 104 atoms): 6,921 to 10,948 s each on 4 vCPUs (AMD EPYC).", "r²SCAN+rVV10 relaxation in VASP, 6 runs (101 to 104 atoms): 404 to 704 s each on 16 vCPUs (AMD EPYC).", "r²SCAN response to a field in VASP, 4 runs (101 to 104 atoms): 1,361 to 1,785 s each on 16 vCPUs (AMD EPYC, Intel Xeon).", "r²SCAN+rVV10 force constants in VASP, 4 runs (101 to 104 atoms): 490 to 831 s each on 16 vCPUs (AMD EPYC, Intel Xeon).", "r²SCAN+rVV10 elastic constants in VASP, 5 runs (101 to 104 atoms): 753 to 1,568 s each on 16 vCPUs (AMD EPYC).", "HSE06 levels in VASP, 4 runs (101 to 104 atoms): 156 to 201 s each on 16 vCPUs (AMD EPYC).", "r²SCAN optical spectrum in VASP, 4 runs (101 to 104 atoms): 539 to 689 s each on 16 vCPUs (AMD EPYC).", "r²SCAN response to a field in VASP (again, by damped steps, as the Born charges had missed their sum rule), 3 runs (101 to 104 atoms): 947 to 2,045 s each on 16 vCPUs (AMD EPYC, Intel Xeon).", "r²SCAN+rVV10 elastic constants in VASP, with no result: 1,123 s on 16 vCPUs (AMD EPYC)."]}